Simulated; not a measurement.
{"formula": "BaSr3Mg8", "space_group": "R3m", "property": "plasma frequency and Fermi velocity", "method": {"name": "r²SCAN", "program": "The DFT code and BoltzTraP2 26.3.1", "known_error": "In our tests on 28 metals, its plasma frequencies missed the measured ones by 13% in the median and were mostly too high, most of all in the magnets Fe and FeSn, at 1.7 and 2.6 times the measured."}, "notes": ["BoltzTraP2 interpolated the bands from 1030 irreducible k-points. The sums over the Fermi surface are at 300 K, without spin–orbit coupling. The plasma frequency is Drude's, unscreened. All electrons are taken to have one mean free path λ, which isn't calculated. Correlations that make electrons heavier are left out."], "values": {"plasma_frequency_eV": 3.46, "rms_fermi_velocity_1e5_m_per_s": 4.17, "resistivity_times_mean_free_path_1e-16_ohm_m2": 19.4, "lowest_plasma_frequency_eV": 3.36, "highest_plasma_frequency_eV": 3.5, "resistivity_times_mean_free_path_along_best_axis_1e-16_ohm_m2": 18.8, "resistivity_times_mean_free_path_along_worst_axis_1e-16_ohm_m2": 20.7}, "structure": {"cell": {"a": 6.482, "c": 31.766}, "sites": [["Ba", "3a", 0, 0, 0], ["Sr", "3a", 0, 0, 0.1252], ["Sr", "3a", 0, 0, 0.4996], ["Sr", "3a", 0, 0, 0.6242], ["Mg", "3a", 0, 0, 0.3119], ["Mg", "3a", 0, 0, 0.8125], ["Mg", "9b", 0.166, 0.834, 0.3967], ["Mg", "9b", 0.1674, 0.8326, 0.8946]], "relaxed_in": "r²SCAN", "starting_structure": "a calculated one from the Alexandria database"}, "ground_state": {"method": "r²SCAN", "program": "dft", "energy_above_hull_meV_per_atom": 7, "magnetic_order": "none"}, "notes_on_the_results": {"notes": ["The plasma frequency is 3.50 eV in the ab plane and 3.36 along c, with a root mean square of 3.46. On their own k-mesh, these sums have 0.85 states per eV and atom at the Fermi level.", "The resistivity times λ is 18.8 × 10⁻¹⁶ Ω m² in the ab plane and 20.7 along c, with a harmonic mean of 19.4."]}, "run_times": {"this_property": ["r²SCAN single point with band energies (12 atoms, 108 k-points, bands at 28 k-points): 28 s on 4 vCPUs (AMD EPYC).", "r²SCAN single point with band energies, 8 runs (12 atoms, 108 k-points): from 13 s (bands at 144 k-points) to 52 s (bands at 1,030 k-points) on 16 vCPUs (AMD EPYC), summing to 3.9 min.", "BoltzTraP2, band interpolation and Boltzmann transport, 5 runs (12 atoms, 9 bands): from 3 s (28 irreducible k-points) to 10 s (1,030 irreducible k-points) on 4 vCPUs (AMD EPYC), summing to 25 s.", "Together these used 66 vCPU-minutes."]}}